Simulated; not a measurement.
{"formula": "RbBa2P5O15", "space_group": "Pc", "property": "relaxed structure and ground state", "method": {"name": "LAK", "program": "VASP 6.6.1", "in_general": "The crystal is relaxed with density functional theory in VASP, a plane-wave PAW code, using LAK, a meta-GGA functional, with spin. DFT starts from a learned potential's guess (PET-MAD or PET-OMat) where that lies near the starting structure, and from the starting structure too where the guess goes far. A few collinear magnetic orders are tried wherever a moment survives, and the relaxation keeps the starting symmetry unless such an order lowers it. All this is at 0 K, for perfectly ordered crystals, without zero-point energy, spin–orbit coupling, a Hubbard U or long-range dispersion forces. VASP gives the energies, forces and stresses, and our own optimiser moves the atoms and the cell, with the stress corrected for the finite cutoff."}, "values": {"volume_Å3_per_atom": 15.08, "density_g_per_cm3": 3.61, "formation_energy_eV_per_atom": -2.689, "band_gap_eV": 5.8, "least_direct_gap_eV": 5.84, "magnetic_order": "none"}, "structure": {"cell": {"a": 8.693, "b": 7.323, "c": 13.888, "beta": 128.3}, "sites": [["Rb", "2a", 0.0006, 0.1408, 0.0011], ["Ba", "2a", 0.1848, 0.34, 0.3803], ["Ba", "2a", 0.5915, 0.375, 0.2894], ["P", "2a", 0.0919, 0.3929, 0.6087], ["P", "2a", 0.3929, 0.1594, 0.985], ["P", "2a", 0.4149, 0.1474, 0.7819], ["P", "2a", 0.7603, 0.3457, 0.62], ["P", "2a", 0.8054, 0.0488, 0.1867], ["O", "2a", 0.1988, 0.455, 0.1987], ["O", "2a", 0.2356, 0.2245, 0.6451], ["O", "2a", 0.2974, 0.0114, 0.481], ["O", "2a", 0.3297, 0.2097, 0.8527], ["O", "2a", 0.3591, 0.3269, 0.0315], ["O", "2a", 0.4167, 0.0539, 0.2733], ["O", "2a", 0.5808, 0.361, 0.4897], ["O", "2a", 0.5912, 0.2587, 0.828], ["O", "2a", 0.6221, 0.1263, 0.0562], ["O", "2a", 0.7536, 0.1634, 0.6801], ["O", "2a", 0.8121, 0.1235, 0.2891], ["O", "2a", 0.815, 0.4958, 0.7079], ["O", "2a", 0.9401, 0.2967, 0.6199], ["O", "2a", 0.9787, 0.0794, 0.192], ["O", "2a", 0.9921, 0.4349, 0.4771]], "relaxed_in": "LAK", "starting_structure": "a measured one from the Crystallography Open Database", "before_relaxation": {"space_group": "Pc", "cell": {"a": 8.681, "b": 7.312, "c": 13.837, "beta": 128.5}, "sites": [["Rb", "2a", 0, 0.1419, 0], ["Ba", "2a", 0.1846, 0.3415, 0.3802], ["Ba", "2a", 0.5922, 0.3731, 0.2901], ["P", "2a", 0.092, 0.395, 0.6084], ["P", "2a", 0.3895, 0.158, 0.984], ["P", "2a", 0.4145, 0.1497, 0.7819], ["P", "2a", 0.761, 0.3446, 0.6209], ["P", "2a", 0.8058, 0.0506, 0.1867], ["O", "2a", 0.1997, 0.4541, 0.1991], ["O", "2a", 0.2359, 0.2261, 0.6442], ["O", "2a", 0.291, 0.0118, 0.4781], ["O", "2a", 0.3274, 0.2117, 0.851], ["O", "2a", 0.3575, 0.3255, 0.0327], ["O", "2a", 0.4195, 0.0506, 0.2748], ["O", "2a", 0.5796, 0.3578, 0.4915], ["O", "2a", 0.5911, 0.2612, 0.8286], ["O", "2a", 0.6195, 0.1222, 0.0555], ["O", "2a", 0.7635, 0.1626, 0.6838], ["O", "2a", 0.8168, 0.1234, 0.2912], ["O", "2a", 0.8184, 0.4955, 0.7093], ["O", "2a", 0.9381, 0.2991, 0.6175], ["O", "2a", 0.9764, 0.0848, 0.1891], ["O", "2a", 0.9928, 0.4389, 0.4768]]}}, "measured": ["Measured at 173 K: a = 8.681 Å, b = 7.312 Å, c = 13.837 Å and β = 128.50° (Zhao et al., Journal of the American Chemical Society, 2014; COD 4121993). The relaxed volume is 0.9% larger. In the measured cell, the relaxed fractional coordinates put every atom within 0.07 Å of its measured place."], "notes_on_the_results": {"notes": ["Relaxed RbBa₂P₅O₁₅: space group Pc, 46 atoms in the primitive cell, 15.08 Å³ per atom, 3.61 g/cm³", "Neighbours: Rb has 10 O at 2.81 to 3.56 Å [2 more O at 3.79 to 3.81 Å]. Ba1 and Ba2 have 8 O at 2.65 to 3.09 Å [more O from 3.52 Å]. P1, P2, P3, P4 and P5 have 4 O at 1.48 to 1.64 Å. O1, O5 and O15 have 1 P at 1.49 to 1.50 Å, 2 Ba at 2.73 to 2.95 Å and 1 Rb at 3.12 to 3.18 Å. O2 and O10 have 2 P at 1.59 to 1.64 Å (129 to 138° apart) and 1 Rb at 3.20 to 3.56 Å. O3 and O6 have 1 P at 1.48 Å, 1 Ba at 2.65 to 2.73 Å and 1 Rb at 2.98 to 3.29 Å. O4, O9 and O13 have 2 P at 1.59 to 1.62 Å (132 to 140° apart). O7 and O12 have 1 P at 1.49 Å and 2 Ba at 2.77 to 2.95 Å. O8 and O14 have 1 P at 1.48 to 1.49 Å, 1 Ba at 2.74 to 2.81 Å and 1 Rb at 2.81 to 2.93 Å. O11 has 1 P at 1.49 Å, 2 Ba at 2.66 and 3.09 Å and 1 Rb at 3.02 Å. The shortest Ba–P distance is 3.42 Å and Rb–P 3.56 Å.", "Formation energy: −2.689 eV per atom, from bcc Rb (space group Im-3m), bcc Ba (space group Im-3m), black P (space group Cmce; measured enthalpies usually start from red P or else from white P, which lies higher) and O₂ molecules.", "Magnetism: no moments survive from a start with parallel spins.", "Band gap (LAK): 5.80 eV, indirect, from the zone-boundary point k = (0.5, 0.5, 0) to Γ. The least direct gap is 5.84 eV, at Γ. Here k is in the reciprocal axes of the conventional cell."]}, "run_times": {"this_calculation": ["The learned potential PET-MAD, first guess at the structure, which DFT may not use (46 atoms): 21 s on 4 vCPUs (AMD EPYC).", "VASP, LAK single point, 2 runs (46 atoms): 11 min (8 k-points, spin-polarised, light settings) and 50 min (36 k-points) on 16 vCPUs (AMD EPYC).", "The learned potential PET-OMat, finite-difference Hessian to precondition DFT's relaxation (46 atoms): 24 s on 4 vCPUs (AMD EPYC).", "VASP, LAK relaxation (46 atoms, 8 k-points, 5 steps): 31 min on 16 vCPUs (AMD EPYC).", "VASP, LAK single point with band energies (46 atoms, 18 k-points, bands at 81 k-points): 41 min on 16 vCPUs (Intel Xeon).", "Together these used 36 vCPU-hours."]}}